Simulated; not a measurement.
{"material": "amorphous SiO₂/largely crystalline HfO₂ with an oxide layer of 50% Ba and 50% Ta", "family": "dipole layers between amorphous silica and largely crystalline hafnia", "design": {"dopant": "Ta", "codopant": "Ba", "share": 50}, "added_cations_1e14_per_cm2": {"Ba": 3.63, "Ta": 3.63}, "method": "Learned potentials made this structure. NEP89 quenched the two films, and PET-MAD relaxed them, and then, with every mass set to 25 u, melted the middle of the stack at 5000 K, held it at 3200 K for 4.5 ps, cooled it to 1400 K in 9 ps and then to 100 K, and relaxed it. r²SCAN at 500 eV (PAW, Γ point, dipole correction) then relaxed it for up to 12 steps, towards 0.12 eV/Å. Atoms tagged 0 stayed where the potentials put them, and those tagged 2 moved as one body. The undoped stacks' and crystalline oxides' values were calculated beforehand in the DFT code, with the same PAW files. A threshold shift is the vacuum step of a blank, which is the same stack with a layer of HfO₂, less this stack's.", "check_against_measurements": "This method missed its check: for six elements, differences between mean shifts were 0.32 V off, where 0.25 was allowed and predicting no change gives 0.44. That supports a large change's direction, and not its size. The other quantities are unchecked. No measured shift was compared for Ba.", "limits": "There is no silicon channel, gate metal or fixed charge, and the layer was put at the interface by hand. The potentials have no explicit long-range electrostatics. PET-MAD's energies favour large dipoles more than r²SCAN's do, so it probably exaggerates differences between layers. The slab's free faces can set its gap. The melt's height is fixed by an assumed volume for each oxide, which the added thickness mostly repeats.", "note": "This is one small glass. Its step scatters from glass to glass by 0.6 to 1.2 V, depending on the layer, so only the mean of many is a prediction. A state's shares are as the DFT code divides it among the atoms, and another division would give other shares.", "zero_of_the_shifts": "The blank only adds HfO₂ to HfO₂, which should shift nothing, yet its vacuum step lies 0.26 ± 0.05 V from that of the stack with no layer, for an unknown cause. So the zero of these shifts is unsure by about that much, and those from the blank were mostly more negative than the measured ones.", "threshold_shift_of_all_cells_V": {"mean": -0.731, "standard_error": 0.082, "cells": 128, "mean_from_the_stack_with_no_layer": -0.466}, "r2SCAN": {"vacuum_step_hafnia_less_silica_eV": 0.352, "slab_gap_eV": 3.456, "highest_filled_state_shares": {"Si": 0.0, "O": 0.94, "Hf": 0.05, "Ba": 0.0, "Ta": 0.0}, "lowest_empty_state_shares": {"Si": 0.24, "O": 0.67, "Hf": 0.01, "Ba": 0.06, "Ta": 0.02}, "threshold_shift_V": -1.878, "largest_force_left_eV_per_angstrom": 0.112, "dopants": {"Ba": {"effective_coordination_number": 5.26, "oxygen_bond_angstrom": 2.7, "share_of_its_oxygens_on_Si": 0.5, "share_of_its_oxygens_on_Hf": 0.36}, "Ta": {"effective_coordination_number": 5.01, "oxygen_bond_angstrom": 1.94, "share_of_its_oxygens_on_Si": 0.16, "share_of_its_oxygens_on_Hf": 0.63}}, "Si_O_Si_bridges": 46, "oxygens_on_one_Si": 5, "O_O_bonds": 0}, "structure_from_the_learned_potentials": {"cell_angstrom": [10.5, 10.5, 30.0], "elements": "Si Si O O Si O Si O Si Si O O O O O O Si O O Si O O Si O O O O O Si O O O O Si O O Si Si O O Si O Si Si O O Si Si O O O O O O Si O O O O O O O Si O O Si O Si Si O O Si O O O Hf Hf O Hf Hf O Hf Hf O O O O O O Hf O O O O O O O O O Hf Hf O O O Hf Hf O O O Hf O O O O Hf O Hf O O Hf Hf O Hf Hf Hf Hf O O O O O Hf O Hf O O O O O Hf O O O Hf Ba O O O O Ba O O O O Ta O Ta O Ta Ta O O O O Ba Ba", "tags": "1010111100011110001000011011000000011001111000111010100111000110000100011122122211121221221112212221211211121222212111221211212111222211212111221111111111111111111111", "positions_angstrom": [[0.808, 4.123, 11.946], [3.743, 7.962, 6.292], [9.32, 0.703, 12.67], [6.683, 7.696, 8.187], [9.184, 6.556, 12.102], [1.207, 7.767, 9.648], [5.463, 9.509, 12.048], [2.717, 5.619, 9.354], [7.82, 4.75, 7.345], [2.595, 2.684, 7.621], [5.491, 1.182, 6.458], [2.947, 1.225, 13.418], [4.648, 2.841, 12.697], [0.294, 5.861, 16.77], [6.019, 9.791, 10.51], [7.615, 5.301, 8.863], [2.109, 6.927, 8.601], [10.08, 1.79, 8.458], [6.007, 6.77, 10.55], [6.416, 6.373, 9.071], [4.412, 10.348, 8.42], [3.906, 3.559, 7.941], [4.159, 0.345, 6.884], [5.827, 0.454, 12.859], [3.896, 9.79, 12.143], [9.396, 4.462, 7.182], [3.042, 0.487, 18.674], [4.415, 1.331, 10.758], [6.806, 7.455, 6.575], [1.114, 6.364, 7.469], [6.284, 1.548, 8.955], [2.072, 2.208, 9.058], [2.573, 7.153, 5.44], [4.028, 4.717, 9.061], [5.128, 5.672, 8.409], [0.315, 3.544, 10.469], [10.102, 8.107, 9.744], [6.64, 1.864, 7.389], [7.368, 5.939, 6.32], [4.973, 5.493, 12.639], [1.894, 0.243, 14.198], [10.406, 5.444, 12.26], [0.024, 10.43, 11.852], [9.496, 8.738, 6.647], [3.752, 9.564, 5.992], [1.523, 3.654, 6.948], [4.227, 1.082, 12.435], [0.612, 2.12, 9.705], [4.558, 4.146, 10.48], [0.493, 5.216, 5.252], [6.014, 8.09, 12.702], [6.892, 3.44, 7.112], [0.715, 1.08, 14.896], [9.544, 8.254, 8.208], [1.056, 6.641, 5.877], [9.248, 6.948, 10.498], [9.966, 9.382, 10.734], [0.72, 1.021, 10.861], [3.296, 7.754, 7.856], [2.926, 1.389, 6.731], [8.011, 1.134, 6.992], [1.098, 9.884, 12.963], [4.053, 4.21, 12.047], [10.473, 7.84, 5.695], [5.292, 7.533, 5.959], [9.605, 1.288, 6.964], [10.063, 10.273, 6.582], [5.229, 0.46, 9.662], [0.107, 3.94, 6.244], [7.954, 8.522, 6.105], [10.096, 2.412, 5.855], [6.147, 6.53, 12.126], [5.747, 3.831, 19.077], [3.168, 8.125, 18.814], [1.912, 4.008, 22.931], [8.632, 0.507, 24.313], [9.891, 1.666, 17.093], [4.63, 7.513, 22.738], [3.385, 0.509, 24.322], [6.046, 2.259, 23.212], [5.569, 7.445, 19.163], [4.449, 0.556, 20.55], [3.808, 6.317, 17.903], [9.882, 4.011, 22.727], [0.764, 2.152, 20.955], [9.881, 0.51, 22.731], [4.681, 2.263, 24.689], [5.749, 9.26, 20.983], [4.631, 0.513, 22.735], [0.798, 5.759, 23.213], [5.573, 5.655, 17.351], [3.246, 9.556, 20.998], [5.713, 2.287, 21.171], [9.88, 7.51, 22.728], [1.911, 7.511, 22.933], [8.035, 8.664, 17.462], [9.929, 2.262, 24.687], [7.489, 9.26, 24.737], [7.488, 5.755, 24.742], [6.775, 9.141, 18.962], [6.046, 9.259, 23.215], [2.6, 9.832, 15.316], [8.178, 5.852, 17.4], [2.238, 2.26, 24.748], [9.827, 7.602, 20.578], [9.871, 0.409, 20.637], [3.29, 7.464, 16.374], [2.239, 9.26, 24.747], [0.428, 9.246, 21.154], [3.383, 7.51, 24.324], [7.16, 0.509, 22.921], [4.631, 4.017, 22.737], [1.911, 0.509, 22.934], [6.077, 0.633, 19.246], [0.798, 2.259, 23.216], [2.746, 4.646, 17.706], [6.834, 5.765, 19.051], [8.688, 2.093, 20.788], [9.93, 9.256, 24.687], [8.634, 7.506, 24.314], [9.925, 3.881, 20.528], [7.487, 2.257, 24.736], [7.115, 2.391, 19.591], [4.153, 7.856, 20.634], [0.797, 9.259, 23.216], [3.456, 9.341, 17.215], [7.161, 4.009, 22.922], [7.63, 5.878, 12.358], [5.956, 5.582, 21.103], [1.598, 2.242, 17.146], [7.157, 7.507, 22.929], [3.383, 4.009, 24.323], [9.93, 5.757, 24.684], [8.634, 4.007, 24.312], [0.11, 7.747, 18.77], [3.284, 2.494, 20.21], [4.68, 5.76, 24.699], [0.255, 0.703, 18.778], [2.238, 5.76, 24.743], [4.515, 4.178, 20.644], [5.347, 9.458, 17.348], [0.166, 5.759, 21.007], [4.682, 9.262, 24.693], [6.044, 5.757, 23.22], [1.405, 7.221, 14.507], [8.792, 0.974, 15.546], [8.468, 9.726, 20.059], [9.976, 8.169, 15.825], [2.436, 4.437, 12.042], [7.89, 9.191, 14.852], [10.0, 3.264, 15.828], [9.364, 7.716, 13.133], [3.533, 5.836, 20.094], [8.182, 2.196, 17.874], [9.628, 2.102, 14.141], [0.397, 3.019, 13.019], [9.463, 7.296, 17.363], [8.087, 3.065, 13.735], [1.264, 4.274, 16.587], [1.809, 1.951, 19.041], [8.073, 7.215, 19.775], [1.97, 4.641, 14.993], [8.179, 4.339, 19.768], [0.347, 3.462, 18.781], [7.161, 2.695, 11.516], [7.081, 3.982, 16.058]]}, "structure_after_r2SCAN": {"cell_angstrom": [10.5, 10.5, 30.0], "elements": "Si Si O O Si O Si O Si Si O O O O O O Si O O Si O O Si O O O O O Si O O O O Si O O Si Si O O Si O Si Si O O Si Si O O O O O O Si O O O O O O O Si O O Si O Si Si O O Si O O O Hf Hf O Hf Hf O Hf Hf O O O O O O Hf O O O O O O O O O Hf Hf O O O Hf Hf O O O Hf O O O O Hf O Hf O O Hf Hf O Hf Hf Hf Hf O O O O O Hf O Hf O O O O O Hf O O O Hf Ba O O O O Ba O O O O Ta O Ta O Ta Ta O O O O Ba Ba", "tags": "1010111100011110001000011011000000011001111000111010100111000110000100011122122211121221221112212221211211121222212111221211212111222211212111221111111111111111111111", "positions_angstrom": [[0.818, 4.114, 11.924], [3.743, 7.962, 6.292], [9.278, 0.69, 12.591], [6.683, 7.696, 8.187], [9.193, 6.542, 12.064], [1.212, 7.777, 9.637], [5.473, 9.49, 12.037], [2.716, 5.617, 9.339], [7.82, 4.75, 7.345], [2.595, 2.684, 7.621], [5.491, 1.182, 6.458], [2.93, 1.188, 13.364], [4.643, 2.81, 12.67], [0.348, 5.738, 16.541], [6.048, 9.799, 10.503], [7.615, 5.301, 8.863], [2.109, 6.927, 8.601], [10.08, 1.79, 8.458], [6.008, 6.767, 10.546], [6.416, 6.373, 9.071], [4.412, 10.348, 8.42], [3.906, 3.559, 7.941], [4.159, 0.345, 6.884], [5.808, 0.434, 12.854], [3.904, 9.756, 12.08], [9.396, 4.462, 7.182], [3.041, 0.32, 18.516], [4.406, 1.324, 10.733], [6.806, 7.455, 6.575], [1.114, 6.364, 7.469], [6.284, 1.548, 8.955], [2.072, 2.208, 9.058], [2.573, 7.153, 5.44], [4.028, 4.717, 9.061], [5.128, 5.672, 8.409], [0.316, 3.566, 10.429], [10.099, 8.091, 9.734], [6.64, 1.864, 7.389], [7.368, 5.939, 6.32], [4.983, 5.475, 12.617], [1.866, 0.171, 14.091], [10.431, 5.448, 12.237], [-0.022, 10.414, 11.795], [9.496, 8.738, 6.647], [3.752, 9.564, 5.992], [1.523, 3.654, 6.948], [4.22, 1.058, 12.406], [0.61, 2.132, 9.703], [4.574, 4.136, 10.464], [0.493, 5.216, 5.252], [6.026, 8.073, 12.686], [6.892, 3.44, 7.112], [0.677, 0.978, 14.789], [9.544, 8.254, 8.208], [1.056, 6.641, 5.877], [9.264, 6.903, 10.45], [9.906, 9.386, 10.668], [0.69, 1.009, 10.82], [3.296, 7.754, 7.856], [2.926, 1.389, 6.731], [8.011, 1.134, 6.992], [1.088, 9.837, 12.842], [4.059, 4.187, 12.035], [10.473, 7.84, 5.695], [5.292, 7.533, 5.959], [9.605, 1.288, 6.964], [10.063, 10.273, 6.582], [5.236, 0.452, 9.662], [0.107, 3.94, 6.244], [7.954, 8.522, 6.105], [10.096, 2.412, 5.855], [6.164, 6.51, 12.12], [5.775, 3.699, 18.907], [3.226, 8.02, 18.623], [1.9, 3.833, 22.752], [8.62, 0.332, 24.134], [9.881, 1.68, 17.062], [4.618, 7.338, 22.558], [3.373, 0.334, 24.143], [6.034, 2.084, 23.033], [5.59, 7.295, 18.977], [4.425, 0.391, 20.397], [3.866, 6.22, 17.728], [9.871, 3.836, 22.548], [0.783, 1.982, 20.739], [9.87, 0.335, 22.551], [4.669, 2.088, 24.51], [5.742, 9.118, 20.777], [4.619, 0.338, 22.556], [0.787, 5.584, 23.033], [5.615, 5.536, 17.169], [3.24, 9.374, 20.842], [5.686, 2.132, 21.001], [9.868, 7.335, 22.548], [1.899, 7.336, 22.753], [7.97, 8.396, 17.296], [9.917, 2.087, 24.508], [7.477, 9.085, 24.557], [7.477, 5.58, 24.562], [6.728, 9.042, 18.759], [6.034, 9.084, 23.035], [2.583, 9.723, 15.162], [8.245, 5.606, 17.279], [2.227, 2.084, 24.569], [9.914, 7.353, 20.4], [9.87, 0.245, 20.432], [3.342, 7.346, 16.183], [2.228, 9.085, 24.568], [0.374, 9.064, 20.96], [3.372, 7.334, 24.145], [7.149, 0.334, 22.742], [4.619, 3.842, 22.558], [1.899, 0.334, 22.755], [5.995, 0.52, 19.048], [0.786, 2.084, 23.037], [2.757, 4.569, 17.575], [6.884, 5.631, 18.896], [8.702, 1.941, 20.646], [9.918, 9.08, 24.508], [8.623, 7.331, 24.134], [9.914, 3.688, 20.362], [7.476, 2.082, 24.556], [7.1, 2.233, 19.478], [4.171, 7.689, 20.473], [0.786, 9.084, 23.036], [3.474, 9.212, 17.029], [7.149, 3.834, 22.743], [7.648, 5.858, 12.316], [5.945, 5.444, 20.927], [1.714, 2.18, 16.987], [7.146, 7.332, 22.75], [3.372, 3.834, 24.144], [9.918, 5.582, 24.505], [8.622, 3.832, 24.132], [0.146, 7.552, 18.577], [3.289, 2.366, 20.016], [4.669, 5.585, 24.52], [0.275, 0.546, 18.567], [2.226, 5.585, 24.564], [4.522, 4.039, 20.467], [5.366, 9.367, 17.105], [0.236, 5.546, 20.819], [4.671, 9.087, 24.514], [6.032, 5.582, 23.041], [1.427, 7.167, 14.386], [8.75, 0.992, 15.464], [8.405, 9.762, 19.705], [9.97, 8.051, 15.7], [2.447, 4.423, 11.971], [7.884, 9.161, 14.827], [10.079, 3.21, 15.701], [9.357, 7.747, 13.035], [3.547, 5.698, 19.915], [8.117, 2.114, 17.742], [9.615, 2.075, 14.096], [0.408, 2.985, 12.957], [9.469, 7.104, 17.199], [8.083, 3.057, 13.658], [1.359, 4.176, 16.37], [1.844, 1.785, 18.855], [8.126, 7.076, 19.663], [2.122, 4.554, 14.806], [8.164, 4.19, 19.696], [0.212, 3.217, 18.543], [7.183, 2.608, 11.498], [6.908, 3.739, 15.982]]}, "run_times": ["melt and quench of 2 cells with the learned potential PET-MAD, 64 runs (166 atoms): 1,967 to 9,373 s each on 4 vCPUs (AMD EPYC, Intel Xeon).", "r²SCAN relaxation, 128 runs (166 atoms): 128 to 1,095 s each on 16 vCPUs (AMD EPYC, Intel Xeon).", "HSE06 single point, 4 runs (166 atoms): 546 to 1,048 s each on 16 vCPUs (AMD EPYC, Intel Xeon)."]}